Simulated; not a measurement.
{"formula": "BaSm2ZnO5", "space_group": "Pnma", "property": "relaxed structure and ground state", "method": {"name": "r²SCAN+D4", "program": "our DFT code", "in_general": "The crystal is relaxed with density functional theory in our DFT code, a plane-wave PAW code, using r²SCAN+D4, with spin. That is r²SCAN, a meta-GGA functional, with the D4 correction for dispersion forces. DFT starts from a learned potential's guess (PET-MAD or PET-OMat) where that lies near the starting structure, and from the starting structure too where the guess goes far. A few collinear magnetic orders are tried wherever a moment survives, and the relaxation keeps the starting symmetry unless such an order lowers it. All this is at 0 K, for perfectly ordered crystals, without zero-point energy, spin–orbit coupling or a Hubbard U. D4 adds an attraction between pairs of atoms, whose strength goes by their elements, their numbers of neighbours and their estimated charges, and a term for triples. For many elements the pairs' strength can change abruptly with the number of neighbours, which put steps of up to 40 meV per atom in the energies of their measured crystals as we scaled the cells. Such steps turned up with Be, Na, Mg, K, Ca, Cr, Mn, Fe, Co, Ni, Rb, Sr, Tc, Ru, Pd, In, Sn, Cs, Ba, Eu, Re, Os, Tl and Pb, though seldom with some of them. Smaller ones, of up to about 7 meV per atom, also turned up with some of the other elements, most often Mo and W.", "caveats": ["Holding 4f in the core leaves false steps in formation energy. Beyond La's own error against measurement, our sesquioxides in plain r²SCAN are bound too weakly by 0.4 eV for each Pr, 0.25 for Nd and 0.1 for Sm, and too strongly by up to 0.1 for Tb to Er and 0.2 for Tm.", "The steps are smaller in alloys. The energy above competing phases mostly cancels these steps. A frozen 4f shell overstates the lanthanides' contraction. In our r²SCAN tests against measured cells, insulators' volumes were typically 2% too large with Pr or Nd and 1 to 2% too small with Dy to Tm, against 0.5% too large with Y, La or Lu.", "Our PAW files hold the 4f electrons of Sm in the core, as those of a trivalent ion, so its 4f moments and levels are left out unless a method treats that shell by name."]}, "notes": ["Sm is calculated as trivalent, with its 4f electrons held in the core, so their moment and levels are left out. Its PAW file is pslibrary's, regenerated by Quantum ESPRESSO 7.5's atomic code with an added f projector that was set by agreement with VASP.", "Holding 4f in the core leaves false steps in formation energy. Beyond La's own error against measurement, our sesquioxides in plain r²SCAN are bound too weakly by 0.4 eV for each Pr, 0.25 for Nd and 0.1 for Sm, and too strongly by up to 0.1 for Tb to Er and 0.2 for Tm. Gd's and Lu's, with 4f in the valence, are 0.15 and 0.2 too weak on that scale. The steps are smaller in alloys. The energy above competing phases mostly cancels these steps. A frozen 4f shell overstates the lanthanides' contraction. In our r²SCAN tests against measured cells, insulators' volumes were typically 2% too large with Pr or Nd and 1 to 2% too small with Dy to Tm, against 0.5% too large with Y, La or Lu.", "The dispersion term of r²SCAN+D4 can change abruptly with an atom's number of neighbours. As we scaled measured crystals' cells, this put steps of up to 10 meV per atom in the energies of some with Ba. We didn't check this crystal or its elements' references for such a step. One could make its cell and energy wrong."], "values": {"volume_Å3_per_atom": 14.49, "density_g_per_cm3": 7.43, "band_gap_eV": 3.54, "least_direct_gap_eV": 3.54, "magnetic_order_without_4f_moments": "none"}, "structure": {"cell": {"a": 12.527, "b": 5.795, "c": 7.185}, "sites": [["Ba", "4c", 0.0986, 0.25, 0.0765], ["Sm", "4c", 0.2073, 0.25, 0.6189], ["Sm", "4c", 0.4251, 0.25, 0.899], ["Zn", "4c", 0.3496, 0.25, 0.309], ["O", "4c", 0.4012, 0.25, 0.5678], ["O", "8d", 0.0652, 0.5066, 0.6696], ["O", "8d", 0.2247, 0.0048, 0.3534]], "relaxed_in": "r²SCAN+D4", "starting_structure": "a measured one from the Crystallography Open Database", "before_relaxation": {"space_group": "Pnma", "cell": {"a": 12.588, "b": 5.812, "c": 7.204}, "sites": [["Ba", "4c", 0.0988, 0.25, 0.0754], ["Sm", "4c", 0.208, 0.25, 0.6186], ["Sm", "4c", 0.425, 0.25, 0.8965], ["Zn", "4c", 0.3501, 0.25, 0.311], ["O", "4c", 0.4004, 0.25, 0.5663], ["O", "8d", 0.0708, 0.5226, 0.6692], ["O", "8d", 0.2174, 0.002, 0.3566]]}}, "measured": ["Measured at an unlisted temperature: a = 12.588 Å, b = 5.812 Å and c = 7.204 Å (Kaduk et al., Journal of Research of the National Institute of Standards and Technology, 1999; COD 1521347). The relaxed volume is 1.0% smaller. In the measured cell, the relaxed fractional coordinates put every atom within 0.12 Å of its measured place."], "notes_on_the_results": {"notes": ["Relaxed BaSm₂ZnO₅: space group Pnma, 36 atoms in the primitive cell, 14.49 Å³ per atom, 7.43 g/cm³", "Neighbours: Ba has 11 O at 2.68 to 3.31 Å and 1 Zn at 3.23 Å. Sm1 and Sm2 have 7 O at 2.35 to 2.46 Å and 1 Zn at 2.85 to 3.09 Å. Zn has 5 O (1 at 1.97, 2 at 2.03 and 2 at 2.14 Å) and 2 Sm at 2.85 and 3.09 Å [ZnO₅ square pyramid]. O1 has 1 Zn at 1.97 Å, 2 Sm at 2.40 and 2.46 Å and 3 Ba (1 at 2.68 and 2 at 2.90 Å). O2 and O3 have 1 Zn at 2.03 to 2.14 Å, 3 Sm at 2.35 to 2.41 Å and 2 Ba at 2.91 to 3.31 Å. The shortest Sm–Sm distance is 3.39 Å, Ba–Sm 3.56 Å and Ba–Ba 3.96 Å.", "Formation energy: −3.147 eV per atom, from bcc Ba (space group Im-3m), rhombohedral Sm (space group R-3m), hcp Zn (space group P6_3/mmc) and O₂ molecules.", "Magnetism: no moments survive from a start with parallel spins. Sm's 4f moment is left out, since its 4f electrons are held in the core.", "Band gap (r²SCAN+D4): 3.54 eV, direct, at Γ."]}, "run_times": {"this_calculation": ["The learned potential PET-OMat, first guess at the structure, which DFT may not use (36 atoms): 8 s on 4 vCPUs (Intel Xeon).", "Our DFT code, r²SCAN+D4 single point (36 atoms, 16 k-points, spin-polarised): 32 s on 4 vCPUs (AMD EPYC).", "Our DFT code, r²SCAN+D4 single point (36 atoms, 80 k-points): 12 s on 16 vCPUs (AMD EPYC).", "Our DFT code, r²SCAN+D4 relaxation (36 atoms, 16 k-points, 5 steps): 10 s on 16 vCPUs (AMD EPYC).", "Our DFT code, r²SCAN+D4 single point with band energies, 3 runs (36 atoms, 16 k-points): from 9 s (bands at 12 k-points) to 20 s (bands at 58 k-points) on 16 vCPUs (AMD EPYC), summing to 40 s.", "Our DFT code, r²SCAN+D4 single point with band energies (36 atoms, 16 k-points, bands at 6 k-points): 19 s on 4 vCPUs (AMD EPYC).", "Together these used 20 vCPU-minutes."]}}